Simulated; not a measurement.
{"formula": "SbO(AsO4)", "space_group": "P2_12_12_1", "property": "point defect", "of": {"defect": "interstitial H"}, "method": {"name": "r²SCAN supercell at one k-point, searched from several starting structures in PBEsol, corrected for its size, and set against HSE06's band edges", "program": "VASP 6.6.1, with our DFT code for the band edges and the permittivity, and pydefect 0.10.1 for the correction", "known_error": "This sort of defect wasn't checked systematically, but donors' levels deeper than 0.1 eV were 0.4 eV from measured ones on average, and anion vacancies' 0.6 eV; formation energies were 0.5 eV off for Schottky and Frenkel pairs, nearly all in halides, and a like calculation of neutral oxygen vacancies was 0.8 eV off."}, "notes": ["Charges from +1 to −1 were calculated, in a supercell of 56 atoms whose images lie 9.8 Å apart. There, at one mean-value k-point, away from Γ, VASP relaxed twelve defect structures with PBEsol, and then, with r²SCAN, the best at each charge that the defect held. A relaxation stops, often at its first step in the second functional, once it is predicted to gain under 4 meV more in the first or 8 meV in the second, and that gain is counted. One that runs out of steps may have up to 50 meV left. The size correction (after Kumagai and Oba) uses a static permittivity of 6.5 to 8.4 by axis.", "Only its likeliest places were calculated, so a lower one may have been missed. Only the nearest neighbours are listed, so longer bonds may be left out. HSE06 often makes so wide a gap too narrow, by a few tenths of an eV or, in the widest, by over 2 eV, so levels may lie further from one edge or both than is given, and one just inside the true gap may be missed. The edges' error also passes into the formation energies of charged states, and of those with a shallow or localised carrier.", "The remaining notes are on the crystal's structure and ground state.", "The gap in r²SCAN is typically 20 to 30% too narrow, by our tests."], "caution": "Some of these results are doubtful; see the notes after them.", "values": {"host_band_gap_eV": 3.97, "stable_charges": [1, 0], "further_charges_may_be_stable": true, "transition_levels": [{"charges": "+1/0", "above_valence_band_eV": null, "below_conduction_band_eV": null}], "formation_energy_with_fermi_level_at_valence_band_top_eV": {"+1": -2.46, "0": null}, "formation_energy_with_fermi_level_in_mid_gap_eV": -0.48, "growth_for_these_energies": {"favours_the_defect": "most", "chemical_potentials_from_elements_at_0_K_eV": {"H": -0.88}, "in_equilibrium_with": ["solid As₂O₃ from the Materials Project", "solid H₂O from the Materials Project", "solid SbO₂ from the Materials Project"]}, "unpaired_electrons": {"+1": 0, "0": 1}}, "structure": {"cell": {"a": 4.923, "b": 8.789, "c": 9.215}, "sites": [["Sb", "4a", 0.1171, 0.152, 0.3972], ["As", "4a", 0.1069, 0.5291, 0.7879], ["O", "4a", 0.0503, 0.5011, 0.9675], ["O", "4a", 0.0797, 0.8243, 0.0283], ["O", "4a", 0.1778, 0.6123, 0.2454], ["O", "4a", 0.1869, 0.0201, 0.8061], ["O", "4a", 0.2226, 0.706, 0.7494]], "relaxed_in": "r²SCAN", "starting_structure": "a calculated one from the Materials Project"}, "ground_state": {"method": "r²SCAN", "program": "our DFT code", "energy_above_hull_meV_per_atom": 0, "magnetic_order": "none"}, "notes_on_the_results": {"notes": ["Aligned by the mean electrostatic potential, HSE06's valence-band top lies 0.89 eV below r²SCAN's, and its conduction-band bottom 0.34 eV above r²SCAN's, whose gap is 2.74 eV with the supercell's settings. These values leave out spin–orbit coupling, which hardly changes the ground state's gap. Unless it is said below, a deep level stays put while those edges move, so its depth changes by that edge's shift.", "It isn't known whether the defect can turn negative.", "At a charge of +1, it has 1 O at 0.99 Å. At a charge of 0 the defect has the localised electron. 28% of its orbital is on one Sb, with 36% in all on five O nearby. The Sb's 6 bonds to O, of 1.91 to 2.08 Å, lengthen by between 0.06 and 0.16 Å.", "From H₂ gas at 1000 K and 1 bar, whatever else that would form, H⁺ costs −2.63 eV with the Fermi level at the valence-band top.", "The following capture's numbers are only for information, and aren't settled, since the energy of one of its two charges isn't. At a charge of 0 the defect can capture a hole from the valence-band top, which frees 3.64 eV. The atoms then move, by 2.2 amu^½ Å in mass-weighted distance, and give 0.99 eV to phonons, so the emission peaks at 2.65 eV. Of that relaxation, 0.33 eV is the correction for the cell's size, mostly for the ions' polarisation beyond it. The motion and its forces are only those within the cell. By the forces that set off that motion, the phonons' mean energy is 84 meV, and so the Huang–Rhys factor is 12. That makes the band 0.68 eV wide at half its height in the cold, and 0.70 eV at 300 K. The two states' parabolas cross 1.8 eV up, which is the classical barrier to capture without light. Any error in HSE06's gap passes into these energies.", "At a charge of 0 the electron is loosely trapped. In our tests such ones came out up to 1.1 eV deeper than in HSE06, so that charge's energy and levels aren't settled.", "These numbers aren't settled, and are only for information. With the Fermi level at the valence-band top, the formation energy came out at 1.18 eV at a charge of 0. A localised carrier's energy is from an orbital of the distorted cell without it, and moves with its band edge from r²SCAN to HSE06. Counted from the valence-band top, the runs put the level (+1/0) at 3.64 eV.", "With the Fermi level at the valence-band top, the formation energy is 6.72 eV at a charge of −1. By these runs that charge is never stable, and in a larger cell the defect may not keep it.", "H₂ and O₂ are taken as no richer than at 1000 K and 1 bar, and all else is at 0 K. Steam and hydrogen's other gaseous compounds are counted only as solids at 0 K, so in a crystal that hydrogen reduces easily the true formation energy is higher. With the Fermi level less than 2.46 eV above the valence-band top its energy is below zero, so it would form until it had pushed the Fermi level back.", "The remaining notes are on the crystal's structure and ground state.", "Only estimates put some other structures of this formula higher, so one may still be lower. They rest partly on a stored DFT result in our DFT code's r²SCAN+rVV10, shifted by a fit to the scale of our DFT code's r²SCAN, and partly on a structure that a learned potential relaxed, and DFT didn't."]}, "run_times": {"this_property": ["Our DFT code, r²SCAN single point (28 atoms, 24 k-points): 16 s on 4 vCPUs (AMD EPYC).", "Our DFT code, HSE06 single point with band energies (28 atoms, 45 k-points, bands at 1 k-point): 3.5 min on 16 vCPUs (AMD EPYC).", "Our DFT code, r²SCAN single point with band energies (28 atoms, 54 k-points, bands at 4 k-points): 37 s on 4 vCPUs (AMD EPYC).", "Our DFT code, r²SCAN DFPT Γ-point phonons, permittivity and Born charges with their ground state (28 atoms, 54 k-points, further k-points of its own for the field's response): 2.5 min on 16 vCPUs (AMD EPYC).", "pydefect, finite-size charge corrections, 19 runs: 2 to 4 s each on 4 vCPUs (AMD EPYC), summing to 61 s.", "Its runs, timed or not, include those on the perfect crystal, and any on an element, but not those behind its hull of competing phases."]}}